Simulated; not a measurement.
{"formula": "CoPd6Zn", "space_group": "P4/mmm", "property": "electric field gradients and quadrupole couplings", "method": {"name": "r²SCAN", "program": "our DFT code", "known_error": "In our tests on 74 crystals, none a known magnet or with a U, 83 quadrupole couplings lay typically 10% from the measured ones, but small ones can be far off, and in four salts with nearly degenerate d orbitals Fe's Mössbauer splittings were mostly 1.6 to 3 times too large."}, "notes": ["The gradients are for atoms at rest. Vzz is the tensor's principal value of largest size. A coupling is the size of eQVzz/h, for the isotope's tabulated quadrupole moment Q (Stone, IAEA, INDC(NDS)-0833, 2021). A site's number counts its element's sites in the structure's order.", "The gradients are those of the magnetic state, whose order, uneven filling of the orbitals or slight distortion can give a site a gradient or an asymmetry that the structure's symmetry forbids. Where it makes a site's atoms differ, the largest is given. An NQR line leaves out the hyperfine field of that order, which would split it.", "The remaining notes are on the crystal's structure and ground state.", "r²SCAN puts the magnetic metals Cr, Fe and Co too low in energy beside many of their compounds, so one that has been made can seem unstable, most of all where that element is among its competing phases.", "r²SCAN can give a metal moments that are too large, or that the real one lacks, and can choose the wrong order."], "caution": "Some of these results are doubtful; see the notes after them.", "structure": {"cell": {"a": 3.835, "c": 7.811}, "sites": [["Co", "1a", 0, 0, 0], ["Pd", "1c", 0.5, 0.5, 0], ["Pd", "1d", 0.5, 0.5, 0.5], ["Pd", "4i", 0, 0.5, 0.2471], ["Zn", "1b", 0, 0, 0.5]], "relaxed_in": "r²SCAN", "starting_structure": "a calculated one from the Alexandria database"}, "values": {"sites": {"Co": {"Vzz_1e21_V_per_m2": -3.54, "asymmetry": 0.0, "Vzz_axis": "along c", "isotope": "59Co", "quadrupole_coupling_size_MHz": 36.0, "highest_NQR_line_MHz": 7.71}, "Pd1": {"Vzz_1e21_V_per_m2": -2.45, "asymmetry": 0.0, "isotope": "105Pd", "quadrupole_coupling_size_MHz": 39.1, "highest_NQR_line_MHz": 11.7}, "Pd2": {"Vzz_1e21_V_per_m2": -2.01, "asymmetry": 0.0, "isotope": "105Pd", "quadrupole_coupling_size_MHz": 32.1, "highest_NQR_line_MHz": 9.63}, "Pd3": {"Vzz_1e21_V_per_m2": -1.45, "asymmetry": 0.62, "isotope": "105Pd", "quadrupole_coupling_size_MHz": 23.1, "highest_NQR_line_MHz": 6.51}, "Zn": {"Vzz_1e21_V_per_m2": 0.35, "asymmetry": 0.0, "isotope": "67Zn", "quadrupole_coupling_size_MHz": 1.02, "highest_NQR_line_MHz": 0.307}}}, "ground_state": {"method": "r²SCAN", "program": "our DFT code", "energy_above_hull_meV_per_atom": 35, "magnetic_order": "ferromagnetic"}, "notes_on_the_results": {"notes": ["By Löwdin's projections, Co's d orbitals hold 7.53 electrons, and dxy + dx²−y² − (dxz + dyz)/2 − dz² is −0.12, with z along the axis of Vzz. These counts move charge from anions to cations, so they compare only between sites with like neighbours, and to about 0.03 electron. A positive imbalance makes Vzz more positive, but uneven p orbitals, which aren't counted, often outweigh it.", "The gradient at Pd1, Pd2 and Pd3 is what is left of large parts that cancel. In our repeats of gradients over 0.3 × 10²¹ V/m² that passed our other checks, our DFT code's and VASP's sizes differed by over a quarter at 3 of 36 sites of Pd and 12 of 55 of Pt.", "At Pd1, Pd2, Pd3 and Zn, a coarser mesh of k-points may change the gradient by up to a quarter, or by 0.04 × 10²¹ V/m² where it is small."]}, "run_times": {"this_property": ["Our DFT code, r²SCAN single point with electric field gradients, 2 runs (8 atoms, spin-polarised): 43 s (1,568 k-points) and 80 s (3,388 k-points) on 16 vCPUs (AMD EPYC).", "Our DFT code, r²SCAN single point (8 atoms, 810 k-points, spin-polarised): 1.7 min on 4 vCPUs (AMD EPYC).", "Together these used 40 vCPU-minutes."]}}